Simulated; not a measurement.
{"series": "Capture at the (+3/+2) level of Re on a cation's site, in several hosts", "what_changes": "the host", "about": "These values are gathered from the members' own records, and the series may have further members that aren't given here. A pair of members is compared in the methods that have both. The methods disagree on it if two put it in opposite orders, each by more than any stated margin, and it's otherwise too close to tell if one is within that margin. Signs are counted likewise. A percentage is null where the mean size is within the margin. Agreement between methods doesn't show that they're right.", "quantities": [{"quantity": "the level above the valence band, in eV", "methods_and_checks": ["DFT, in supercells of 120 to 224 sites, with the screened hybrid HSE06, r²SCAN with 1/ε∞ of exact exchange (DD-r²SCAN), the middle-range hybrid HISS and plain r²SCAN. Each has its own band edges and its own curves, along the line between the two charges' minima. A small v is a vacancy. HSE06's levels passed their lab check, missing 55 measured ones, mostly in Si, Ge and GaN, by 0.13 eV on average (10% of the gap), while HISS's and r²SCAN's failed it. HSE06's differences within a host missed by 0.14 eV, nearly their own mean size, its only three in oxides were about 0.4 eV too shallow, and no gate oxide or silicon nitride was checked."], "members": [{"member": "Re_Zn in wurtzite ZnO", "HSE06": 2.04, "DD-r²SCAN": 2.36, "HISS": 2.41, "r²SCAN": 1.21}, {"member": "Re_In in bixbyite In₂O₃", "note": "It lies on site 2 of In's 2 kinds (6 O at a mean 2.19 Å in the crystal).", "HSE06": 1.58, "DD-r²SCAN": 1.87, "HISS": 1.86, "r²SCAN": 0.97}, {"member": "Re_Sn in rutile SnO₂", "note": "It's outside the gap in r²SCAN.", "HSE06": 0.45, "DD-r²SCAN": 0.8, "HISS": 0.75, "r²SCAN": -0.19}, {"member": "Re_Ga in crystalline InGaZnO₄, with Ga and Zn ordered in rows", "HSE06": 1.17, "DD-r²SCAN": 1.53, "HISS": 1.45, "r²SCAN": 0.45}, {"member": "Re_Ga in wurtzite GaN", "HSE06": 0.47, "DD-r²SCAN": 0.58, "HISS": 0.62, "r²SCAN": 0.05}, {"member": "Re_Ti in tetragonal SrTiO₃", "note": "Its own record has further notes.", "HSE06": 2.09, "DD-r²SCAN": 2.21, "r²SCAN": 1.61}, {"member": "Re_Ti in rutile TiO₂", "note": "Its own record has further notes.", "HSE06": 1.9, "DD-r²SCAN": 1.89, "HISS": 2.08, "r²SCAN": 1.37}, {"member": "Re_Ga in β-Ga₂O₃", "note": "It lies on site 2 of Ga's 2 kinds (6 O at a mean 2.00 Å in the crystal). Its own record has further notes.", "HSE06": 1.1, "DD-r²SCAN": 1.54, "HISS": 1.42, "r²SCAN": 0.5}, {"member": "Re_Zr in monoclinic ZrO₂", "HSE06": 1.45, "DD-r²SCAN": 1.68, "HISS": 1.65, "r²SCAN": 0.94}, {"member": "Re_Al in wurtzite AlN", "HSE06": 0.59, "DD-r²SCAN": 0.89, "HISS": 0.82}, {"member": "Re_Hf in monoclinic HfO₂", "HSE06": 1.21, "DD-r²SCAN": 1.5, "HISS": 1.42, "r²SCAN": 0.72}, {"member": "Re_Mg in rock-salt MgO", "note": "Its own record has further notes.", "HSE06": 1.08}, {"member": "Re_Al in α-Al₂O₃", "HSE06": 1.16, "DD-r²SCAN": 1.85, "r²SCAN": 0.59}]}, {"quantity": "the mean of the two charges' relaxation energies, in eV", "methods_and_checks": ["DFT, in supercells of 120 to 224 sites, with the screened hybrid HSE06, r²SCAN with 1/ε∞ of exact exchange (DD-r²SCAN), the middle-range hybrid HISS and plain r²SCAN. Each has its own band edges and its own curves, along the line between the two charges' minima. A small v is a vacancy. These missed their lab check: 20 in HSE06, mostly in GaN, were too large by 0.17 eV on average (53% of their mean), as an offset and not a factor, though changes within a host were good to 28%."], "members": [{"member": "Re_Zn in wurtzite ZnO", "note": "HSE06's, DD-r²SCAN's, HISS's and r²SCAN's rest on an extended curve.", "HSE06": 1.29, "DD-r²SCAN": 1.46}, {"member": "Re_In in bixbyite In₂O₃", "note": "It lies on site 2 of In's 2 kinds (6 O at a mean 2.19 Å in the crystal). r²SCAN's rests on an extended curve.", "HSE06": 1.01, "DD-r²SCAN": 1.07, "HISS": 1.14, "r²SCAN": 0.86}, {"member": "Re_Sn in rutile SnO₂", "HSE06": 0.9, "DD-r²SCAN": 0.97, "r²SCAN": 0.77}, {"member": "Re_Ga in crystalline InGaZnO₄, with Ga and Zn ordered in rows", "HSE06": 1.0, "HISS": 1.12, "r²SCAN": 0.86}, {"member": "Re_Ga in wurtzite GaN", "HSE06": 0.61, "HISS": 0.7, "r²SCAN": 0.54}, {"member": "Re_Ti in tetragonal SrTiO₃", "note": "Its own record has further notes.", "HSE06": 0.95, "DD-r²SCAN": 0.95, "HISS": 1.05, "r²SCAN": 0.76}, {"member": "Re_Ti in rutile TiO₂", "note": "Its own record has further notes. r²SCAN's rests on an extended curve.", "HSE06": 0.99, "DD-r²SCAN": 0.97, "HISS": 1.09, "r²SCAN": 0.84}, {"member": "Re_Ga in β-Ga₂O₃", "note": "It lies on site 2 of Ga's 2 kinds (6 O at a mean 2.00 Å in the crystal). Its own record has further notes.", "HSE06": 1.0, "DD-r²SCAN": 1.07, "HISS": 1.11, "r²SCAN": 0.88}, {"member": "Re_Zr in monoclinic ZrO₂", "HSE06": 0.9, "DD-r²SCAN": 0.92, "HISS": 0.99, "r²SCAN": 0.78}, {"member": "Re_Al in wurtzite AlN", "HSE06": 0.75, "DD-r²SCAN": 0.79, "HISS": 0.84, "r²SCAN": 0.68}, {"member": "Re_Hf in monoclinic HfO₂", "HSE06": 0.9, "DD-r²SCAN": 0.93, "HISS": 0.99, "r²SCAN": 0.79}, {"member": "Re_Mg in rock-salt MgO", "note": "Its own record has further notes.", "HSE06": 1.19, "r²SCAN": 1.1}, {"member": "Re_Al in α-Al₂O₃", "HSE06": 1.13, "DD-r²SCAN": 1.24, "HISS": 1.25, "r²SCAN": 1.03}]}, {"quantity": "the classical barrier to capturing an electron, in eV, where the level is in the gap and the curves give one under 2.5", "methods_and_checks": ["DFT, in supercells of 120 to 224 sites, with the screened hybrid HSE06, r²SCAN with 1/ε∞ of exact exchange (DD-r²SCAN), the middle-range hybrid HISS and plain r²SCAN. Each has its own band edges and its own curves, along the line between the two charges' minima. A small v is a vacancy. These missed their lab check: half of 16 in HSE06 were 0.12 to 2.3 eV where the measured activation energy is under 0.09, so a high one doesn't show that the real capture is slow."], "members": [{"member": "Re_Zn in wurtzite ZnO", "note": "HSE06's, DD-r²SCAN's, HISS's and r²SCAN's rest on an extended curve.", "DD-r²SCAN": 0.04, "HISS": 0.03}, {"member": "Re_In in bixbyite In₂O₃", "note": "It lies on site 2 of In's 2 kinds (6 O at a mean 2.19 Å in the crystal). DD-r²SCAN's and r²SCAN's rest on an extended curve.", "HSE06": 0.0, "DD-r²SCAN": 0.07, "HISS": 0.06, "r²SCAN": 0.01}, {"member": "Re_Sn in rutile SnO₂"}, {"member": "Re_Ga in crystalline InGaZnO₄, with Ga and Zn ordered in rows", "note": "DD-r²SCAN's and r²SCAN's rest on an extended curve.", "r²SCAN": 0.05}, {"member": "Re_Ga in wurtzite GaN"}, {"member": "Re_Ti in tetragonal SrTiO₃", "note": "Its own record has further notes. HSE06's, DD-r²SCAN's, HISS's and r²SCAN's rest on an extended curve.", "HSE06": 0.03, "r²SCAN": 0.0}, {"member": "Re_Ti in rutile TiO₂", "note": "Its own record has further notes. HSE06's, DD-r²SCAN's, HISS's and r²SCAN's rest on an extended curve.", "HSE06": 0.08, "r²SCAN": 0.0}, {"member": "Re_Ga in β-Ga₂O₃", "note": "It lies on site 2 of Ga's 2 kinds (6 O at a mean 2.00 Å in the crystal). Its own record has further notes. HSE06's, DD-r²SCAN's, HISS's and r²SCAN's rest on an extended curve."}, {"member": "Re_Zr in monoclinic ZrO₂", "note": "HSE06's and r²SCAN's rest on an extended curve."}, {"member": "Re_Al in wurtzite AlN", "note": "HSE06's is over 2.5."}, {"member": "Re_Hf in monoclinic HfO₂", "note": "HSE06's is over 2.5."}, {"member": "Re_Mg in rock-salt MgO", "note": "Its own record has further notes. HSE06's is over 2.5."}, {"member": "Re_Al in α-Al₂O₃", "note": "HSE06's is over 2.5."}]}, {"quantity": "the classical barrier to capturing a hole, in eV, where the level is in the gap and the curves give one under 2.5", "methods_and_checks": ["DFT, in supercells of 120 to 224 sites, with the screened hybrid HSE06, r²SCAN with 1/ε∞ of exact exchange (DD-r²SCAN), the middle-range hybrid HISS and plain r²SCAN. Each has its own band edges and its own curves, along the line between the two charges' minima. A small v is a vacancy. These missed their lab check: half of 16 in HSE06 were 0.12 to 2.3 eV where the measured activation energy is under 0.09, so a high one doesn't show that the real capture is slow."], "members": [{"member": "Re_Zn in wurtzite ZnO", "r²SCAN": 0.0}, {"member": "Re_In in bixbyite In₂O₃", "note": "It lies on site 2 of In's 2 kinds (6 O at a mean 2.19 Å in the crystal). HSE06's, DD-r²SCAN's, HISS's and r²SCAN's rest on an extended curve.", "r²SCAN": 0.0}, {"member": "Re_Sn in rutile SnO₂", "HSE06": 0.06, "DD-r²SCAN": 0.01, "HISS": 0.02}, {"member": "Re_Ga in crystalline InGaZnO₄, with Ga and Zn ordered in rows", "note": "HSE06's, DD-r²SCAN's and HISS's rest on an extended curve.", "HSE06": 0.01, "DD-r²SCAN": 0.07, "HISS": 0.03, "r²SCAN": 0.05}, {"member": "Re_Ga in wurtzite GaN", "HSE06": 0.01, "DD-r²SCAN": 0.0, "HISS": 0.0}, {"member": "Re_Ti in tetragonal SrTiO₃", "note": "Its own record has further notes."}, {"member": "Re_Ti in rutile TiO₂", "note": "Its own record has further notes.", "r²SCAN": 0.07}, {"member": "Re_Ga in β-Ga₂O₃", "note": "It lies on site 2 of Ga's 2 kinds (6 O at a mean 2.00 Å in the crystal). Its own record has further notes.", "HSE06": 0.0, "DD-r²SCAN": 0.07, "HISS": 0.03, "r²SCAN": 0.04}, {"member": "Re_Zr in monoclinic ZrO₂", "r²SCAN": 0.01}, {"member": "Re_Al in wurtzite AlN", "note": "DD-r²SCAN's rests on an extended curve.", "HSE06": 0.01, "DD-r²SCAN": 0.0, "HISS": 0.0}, {"member": "Re_Hf in monoclinic HfO₂", "HSE06": 0.04, "HISS": 0.07, "r²SCAN": 0.0}, {"member": "Re_Mg in rock-salt MgO", "note": "Its own record has further notes. HSE06's, DD-r²SCAN's, HISS's and r²SCAN's rest on an extended curve.", "HSE06": 0.0, "DD-r²SCAN": 0.06, "HISS": 0.01}, {"member": "Re_Al in α-Al₂O₃", "note": "HSE06's, DD-r²SCAN's and HISS's rest on an extended curve.", "HSE06": 0.0, "DD-r²SCAN": 0.08, "HISS": 0.01, "r²SCAN": 0.05}]}]}